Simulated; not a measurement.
{"formula": "La3SeS3", "space_group": "R-3", "property": "electric field gradients and quadrupole couplings", "method": {"name": "r²SCAN+rVV10", "program": "dft", "known_error": "In our tests on 74 crystals, 83 quadrupole couplings of various elements lay typically 10% from the measured ones, and within 25% four times in five, though small ones can be far off."}, "notes": ["The gradients are for atoms at rest. Vzz is the tensor's principal value of largest size. A coupling is the size of eQVzz/h, for the isotope's tabulated quadrupole moment Q (Stone, IAEA, INDC(NDS)-0833, 2021)."], "caution": "Some of these results are doubtful; see the notes after them.", "values": {"sites": {"La": {"Vzz_1e21_V_per_m2": 2.52, "asymmetry": 0.89, "Vzz_axis": "at 79° to its shortest bond (to S)", "isotope": "139La", "quadrupole_coupling_size_MHz": 12.6, "highest_NQR_line_MHz": 2.47}, "Se": {"Vzz_1e21_V_per_m2": 0.05, "asymmetry": 0.0}, "S": {"Vzz_1e21_V_per_m2": -1.55, "asymmetry": 0.91, "isotope": "33S", "quadrupole_coupling_size_MHz": 2.59, "highest_NQR_line_MHz": 1.47}}}, "structure": {"cell": {"a": 8.684, "c": 17.657}, "sites": [["La", "18f", 0.0056, 0.3658, 0.4203], ["Se", "6c", 0, 0, 0.1672], ["S", "18f", 0.0057, 0.2925, 0.5906]], "relaxed_in": "r²SCAN+rVV10", "starting_structure": "a calculated one from the Alexandria database"}, "ground_state": {"method": "r²SCAN+rVV10", "program": "dft", "energy_above_hull_meV_per_atom": 76, "magnetic_order": "none"}, "notes_on_the_results": {"notes": ["At Se and S, a coarser mesh of k-points may change the gradient by up to a quarter, or by 0.04 × 10²¹ V/m² where it is small.", "Where the asymmetry is near 1, Vzz's sign and axis say little."]}, "run_times": {"this_property": ["r²SCAN+rVV10 single point with electric field gradients, 2 runs (14 atoms): 19 s (324 k-points) and 25 s (648 k-points) on 16 vCPUs (AMD EPYC)."]}}